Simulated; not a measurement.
{"formula": "BaAuSb3", "space_group": "P2_1/m", "property": "Bader charges", "method": {"name": "r²SCAN+rVV10, with Bader's analysis of the density", "program": "our DFT code", "known_error": "In our tests on over 100 crystals, our DFT code's and VASP's mean charges of an element differed by 0.01 e in the median, and by about 0.3 e at most, in perchlorates, where our DFT code's match a calculation with all the electrons."}, "notes": ["A Bader charge is not an oxidation state: in a salt it's usually smaller, and in an alloy it also counts how the atoms share the space.", "Our own script averages the atoms' charges, and gives any maximum of the density on a bond between two like atoms of a non-metal or metalloid to those atoms.", "Electrons between the atoms, as in an electride, count as an atom's unless the density has a maximum there.", "The values leave out spin–orbit coupling."], "values": {"mean_charges_e": {"Ba": 1.32, "Au": -0.75, "Sb": -0.19}, "mean_basin_volumes_Å3": {"Ba": 27.6, "Au": 26.6, "Sb": 30.7}}, "structure": {"cell": {"a": 6.339, "b": 7.24, "c": 6.51, "beta": 101.78}, "sites": [["Ba", "2e", 0.2063, 0.25, 0.2186], ["Au", "2e", 0.6634, 0.25, 0.9301], ["Sb", "2e", 0.9156, 0.25, 0.6322], ["Sb", "4f", 0.3046, 0.0091, 0.7499]], "relaxed_in": "r²SCAN+rVV10", "starting_structure": "a calculated one from the Alexandria database"}, "ground_state": {"method": "r²SCAN+rVV10", "program": "our DFT code", "energy_above_hull_meV_per_atom": 88, "magnetic_order": "none"}, "run_times": {"this_property": ["Our DFT code, r²SCAN+rVV10 single point with Bader charges (10 atoms, 300 k-points): 11 s on 16 vCPUs (AMD EPYC)."]}}